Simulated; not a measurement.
{"material": "amorphous SiO₂/largely crystalline HfO₂ with an oxide layer of Nd, at 3.6×10¹⁴ cations/cm²", "family": "thinner and thicker dipole layers between amorphous silica and largely crystalline hafnia", "design": {"dopant": "Nd", "codopant": null, "share": 50, "cations": 4}, "added_cations_1e14_per_cm2": {"Nd": 3.63}, "method": "Learned potentials made this structure. NEP89 quenched the two films, and PET-MAD relaxed them, and then, with every mass set to 25 u, melted the middle of the stack at 5000 K, held it at 3200 K for 4.5 ps, cooled it to 1400 K in 9 ps and then to 100 K, and relaxed it. r²SCAN in our DFT code at 500 eV (PAW, Γ point, dipole correction) then relaxed it for up to 12 steps, towards 0.12 eV/Å. Atoms tagged 0 stayed where the potentials put them, and those tagged 2 moved as one body. The undoped stacks' and crystalline oxides' values were calculated beforehand in our DFT code, with the same PAW files. A threshold shift is the vacuum step of a blank, which is the same stack with a layer of HfO₂, less this stack's. The learned potential is poor for open 4f shells, so it melted La in place of Nd, and only the DFT relaxation tells the two apart. There Nd is trivalent, with its 4f electrons held in the core, so their levels are left out of the gap. The blank's layer has as many cations as this one. What HSE06 adds to the blank is taken from a blank with eight. No cell was tested for whether bonds still join the silica to the hafnia.", "check_against_measurements": "At this dose the method failed its check. With La, Al and Y, mean shifts from the blank were 0.165 V off, where predicting no shift gives 0.166, though the three came out in the measured order. From the stack with no layer, which wasn't the check's zero, they were 0.05 V off. The measured values were interpolated or scaled from other doses, and the other elements and quantities are unchecked at this one. No measured shift was compared for Nd.", "limits": "There is no silicon channel, gate metal or fixed charge, and the layer was put at the interface by hand. The potentials have no explicit long-range electrostatics. PET-MAD's energies favour large dipoles more than r²SCAN's do, so it probably exaggerates differences between layers. The slab's free faces can set its gap. The melt's height is fixed by an assumed volume for each oxide, which the added thickness mostly repeats.", "note": "This is one small glass. Its step scatters from glass to glass by 0.6 to 1.2 V, depending on the layer, so only the mean of many is a prediction. A state's shares are as our DFT code divides it among the atoms, and another division would give other shares.", "caution": "Some of these results are doubtful; see the notes after them.", "zero_of_the_shifts": "The blank only adds HfO₂ to HfO₂, which should shift nothing, yet its vacuum step lies 0.21 ± 0.05 V from that of the stack with no layer, for an unknown cause. So the zero of these shifts is unsure by about that much, and those from the blank were mostly more negative than the measured ones.", "threshold_shift_of_all_cells_V": {"mean": -0.3, "standard_error": 0.073, "cells": 127, "mean_from_the_stack_with_no_layer": -0.086}, "r2SCAN": {"vacuum_step_hafnia_less_silica_eV": -0.167, "slab_gap_eV": 4.433, "highest_filled_state_shares": {"Si": 0.0, "O": 0.95, "Hf": 0.05, "Nd": 0.0}, "lowest_empty_state_shares": {"Si": 0.28, "O": 0.68, "Hf": 0.02, "Nd": 0.03}, "threshold_shift_V": -0.522, "largest_force_left_eV_per_angstrom": 0.097, "dopants": {"Nd": {"effective_coordination_number": 5.08, "oxygen_bond_angstrom": 2.367, "share_of_its_oxygens_on_Si": 0.2, "share_of_its_oxygens_on_Hf": 0.9}}, "Si_O_Si_bridges": 45, "oxygens_on_one_Si": 6, "O_O_bonds": 0}, "structure_from_the_learned_potentials": {"cell_angstrom": [10.5, 10.5, 28.0], "elements": "Si O O O O O O O O O Si O Si O O Si Si Si O O O O Si O O O O O Si O O Si O O O Si Si O O O O O O O O Si O Si O O Si Si Si O Si Si Si Si O O Si O O Si O O O Si O O Si O O O Hf Hf Hf O O Hf Hf O O O O Hf O O O Hf O O Hf O O O Hf O O Hf Hf Hf O Hf O O O O Hf O Hf O O O Hf Hf O O O O Hf O Hf O Hf O O O O Hf O O O O O O O Hf O O O O Hf Hf Nd Nd O Nd O O O Nd O O", "tags": "1011111110001011000010010010010011111100010010001011111110001100110001112112111111112222111212121212212112212222211121222121221212221121112112221111111111", "positions_angstrom": [[6.908, 4.029, 11.374], [1.604, 3.578, 8.639], [0.358, 2.753, 10.851], [2.864, 3.145, 11.14], [6.593, 4.714, 12.785], [8.34, 9.617, 9.828], [4.626, 8.532, 12.731], [5.951, 4.709, 10.235], [6.222, 0.102, 12.782], [5.848, 6.997, 9.002], [1.526, 3.075, 7.106], [8.261, 9.441, 5.374], [9.284, 2.486, 11.024], [1.726, 1.472, 7.04], [9.599, 8.03, 11.759], [0.558, 8.641, 11.908], [8.939, 3.014, 6.021], [4.393, 4.19, 7.048], [9.164, 0.213, 7.498], [5.529, 4.785, 5.989], [3.901, 0.956, 10.561], [5.599, 0.946, 6.203], [9.341, 0.075, 5.88], [0.888, 9.164, 13.382], [7.541, 5.536, 7.559], [2.897, 3.779, 6.442], [7.126, 2.184, 14.016], [0.413, 10.182, 5.618], [8.28, 0.438, 8.818], [1.784, 7.482, 11.835], [4.138, 5.215, 8.28], [7.196, 8.347, 6.007], [1.364, 5.143, 10.74], [7.162, 8.237, 11.899], [3.134, 9.051, 9.981], [3.374, 1.768, 11.87], [1.672, 8.875, 9.338], [4.618, 2.227, 12.9], [1.435, 9.415, 7.858], [3.192, 10.084, 5.97], [8.231, 4.339, 5.317], [8.502, 3.937, 11.002], [5.116, 2.912, 7.743], [6.744, 0.899, 8.533], [8.318, 6.978, 9.803], [7.1, 5.345, 5.999], [7.702, 2.66, 7.044], [7.386, 6.855, 8.503], [1.556, 7.251, 9.261], [7.171, 6.848, 5.319], [1.553, 3.613, 10.27], [4.942, 5.774, 9.562], [5.882, 9.208, 12.023], [8.928, 1.612, 9.717], [4.321, 10.108, 9.781], [8.341, 8.292, 10.778], [8.712, 1.564, 14.038], [1.708, 10.411, 6.602], [7.702, 8.119, 7.536], [9.097, 1.572, 5.229], [6.165, 1.707, 12.788], [2.768, 3.403, 14.567], [4.488, 10.1, 8.199], [6.295, 1.896, 7.341], [0.727, 9.502, 10.512], [2.464, 0.971, 12.91], [5.653, 8.899, 6.024], [4.717, 10.113, 6.59], [10.487, 3.394, 6.532], [3.777, 6.222, 10.626], [2.162, 6.508, 10.566], [5.636, 9.552, 10.465], [4.703, 6.036, 22.771], [1.414, 6.012, 19.048], [2.763, 1.517, 14.967], [6.142, 9.539, 21.244], [10.192, 2.562, 17.039], [6.588, 2.404, 11.386], [9.303, 6.674, 15.717], [8.001, 0.541, 18.542], [5.268, 5.995, 17.158], [3.836, 7.283, 17.581], [6.328, 2.744, 19.202], [6.31, 5.936, 19.044], [2.261, 6.038, 22.72], [0.891, 2.538, 21.239], [9.954, 9.538, 22.771], [5.027, 0.789, 20.953], [3.998, 4.429, 17.545], [5.207, 2.611, 17.535], [6.478, 9.489, 19.138], [10.276, 7.788, 20.956], [2.878, 8.552, 13.706], [5.028, 7.787, 20.958], [3.557, 2.262, 18.691], [10.277, 4.289, 20.955], [2.246, 7.98, 18.552], [2.261, 2.538, 22.712], [9.065, 4.307, 16.962], [8.807, 4.286, 22.348], [6.144, 2.538, 21.249], [7.8, 4.234, 18.658], [9.954, 6.037, 22.771], [7.553, 7.755, 18.669], [1.068, 4.292, 17.08], [5.027, 4.286, 20.957], [2.303, 0.785, 20.757], [9.477, 2.62, 15.018], [0.892, 6.039, 21.245], [2.261, 9.541, 22.717], [3.555, 4.285, 22.345], [7.512, 2.54, 22.727], [7.555, 4.283, 20.764], [4.431, 1.539, 16.001], [2.34, 4.104, 18.614], [10.362, 5.976, 17.27], [7.555, 0.793, 20.764], [1.008, 2.527, 19.045], [7.554, 7.787, 20.763], [4.702, 9.537, 22.768], [3.555, 0.786, 22.342], [8.809, 9.116, 18.058], [6.141, 6.036, 21.247], [3.419, 9.783, 18.2], [3.556, 7.786, 22.346], [7.512, 9.541, 22.717], [8.936, 6.134, 18.706], [2.305, 4.289, 20.758], [1.069, 9.617, 19.154], [8.806, 7.787, 22.347], [9.955, 2.536, 22.768], [10.276, 0.787, 20.953], [5.588, 5.656, 15.208], [1.534, 1.373, 16.618], [4.702, 2.535, 22.771], [6.548, 4.136, 17.022], [9.479, 0.715, 17.099], [2.155, 0.776, 18.574], [7.512, 6.039, 22.72], [3.231, 9.823, 15.137], [0.937, 7.739, 17.082], [2.304, 7.787, 20.762], [0.892, 9.538, 21.243], [8.808, 0.787, 22.347], [9.852, 9.175, 15.877], [5.089, 9.614, 16.694], [8.76, 0.036, 14.449], [7.798, 4.876, 14.959], [6.541, 0.95, 17.302], [9.136, 1.743, 12.452], [6.528, 7.636, 16.95], [4.042, 4.982, 13.667], [8.856, 2.493, 18.696], [2.948, 6.81, 14.408]]}, "structure_after_r2SCAN": {"cell_angstrom": [10.5, 10.5, 28.0], "elements": "Si O O O O O O O O O Si O Si O O Si Si Si O O O O Si O O O O O Si O O Si O O O Si Si O O O O O O O O Si O Si O O Si Si Si O Si Si Si Si O O Si O O Si O O O Si O O Si O O O Hf Hf Hf O O Hf Hf O O O O Hf O O O Hf O O Hf O O O Hf O O Hf Hf Hf O Hf O O O O Hf O Hf O O O Hf Hf O O O O Hf O Hf O Hf O O O O Hf O O O O O O O Hf O O O O Hf Hf Nd Nd O Nd O O O Nd O O", "tags": "1011111110001011000010010010010011111100010010001011111110001100110001112112111111112222111212121212212112212222211121222121221212221121112112221111111111", "positions_angstrom": [[6.936, 3.985, 11.262], [1.604, 3.578, 8.639], [0.4, 2.762, 10.841], [2.916, 3.201, 11.072], [6.618, 4.681, 12.658], [8.342, 9.634, 9.836], [4.632, 8.45, 12.685], [5.963, 4.668, 10.142], [6.169, 0.085, 12.731], [5.848, 6.997, 9.002], [1.526, 3.075, 7.106], [8.261, 9.441, 5.374], [9.32, 2.498, 10.929], [1.726, 1.472, 7.04], [9.614, 8.021, 11.747], [0.558, 8.664, 11.902], [8.939, 3.014, 6.021], [4.393, 4.19, 7.048], [9.164, 0.213, 7.498], [5.529, 4.785, 5.989], [3.96, 1.02, 10.442], [5.599, 0.946, 6.203], [9.341, 0.075, 5.88], [0.905, 9.178, 13.374], [7.541, 5.536, 7.559], [2.897, 3.779, 6.442], [7.136, 2.182, 13.9], [0.413, 10.182, 5.618], [8.28, 0.438, 8.818], [1.787, 7.508, 11.805], [4.138, 5.215, 8.28], [7.196, 8.347, 6.007], [1.36, 5.168, 10.729], [7.174, 8.232, 11.885], [3.122, 9.093, 9.996], [3.415, 1.799, 11.757], [1.672, 8.886, 9.34], [4.648, 2.248, 12.786], [1.435, 9.415, 7.858], [3.192, 10.084, 5.97], [8.231, 4.339, 5.317], [8.524, 3.936, 10.868], [5.116, 2.912, 7.743], [6.744, 0.899, 8.533], [8.33, 6.987, 9.79], [7.1, 5.345, 5.999], [7.702, 2.66, 7.044], [7.386, 6.855, 8.503], [1.594, 7.26, 9.24], [7.171, 6.848, 5.319], [1.571, 3.642, 10.26], [4.951, 5.767, 9.552], [5.87, 9.17, 12.0], [8.991, 1.637, 9.614], [4.334, 10.111, 9.772], [8.353, 8.298, 10.773], [8.719, 1.576, 13.899], [1.708, 10.411, 6.602], [7.702, 8.119, 7.536], [9.097, 1.572, 5.229], [6.179, 1.69, 12.687], [2.815, 3.395, 14.384], [4.488, 10.1, 8.199], [6.295, 1.896, 7.341], [0.708, 9.512, 10.496], [2.475, 0.965, 12.728], [5.653, 8.899, 6.024], [4.717, 10.113, 6.59], [10.487, 3.394, 6.532], [3.79, 6.204, 10.634], [2.175, 6.521, 10.555], [5.631, 9.512, 10.442], [4.695, 6.123, 22.46], [1.41, 6.103, 18.728], [2.813, 1.51, 14.764], [6.134, 9.626, 20.933], [10.223, 2.632, 16.802], [6.616, 2.364, 11.274], [9.289, 6.771, 15.458], [8.033, 0.624, 18.268], [5.273, 6.121, 16.873], [3.875, 7.431, 17.297], [6.321, 2.846, 18.893], [6.318, 6.03, 18.73], [2.253, 6.125, 22.409], [0.883, 2.625, 20.928], [9.946, 9.625, 22.46], [5.019, 0.876, 20.642], [4.037, 4.542, 17.276], [5.227, 2.713, 17.236], [6.471, 9.566, 18.819], [10.268, 7.875, 20.645], [2.893, 8.463, 13.678], [5.02, 7.874, 20.646], [3.553, 2.361, 18.358], [10.269, 4.376, 20.644], [2.255, 8.08, 18.26], [2.253, 2.625, 22.401], [9.112, 4.391, 16.695], [8.799, 4.373, 22.037], [6.136, 2.625, 20.938], [7.818, 4.324, 18.364], [9.946, 6.124, 22.46], [7.573, 7.829, 18.373], [1.114, 4.365, 16.769], [5.019, 4.374, 20.646], [2.295, 0.872, 20.446], [9.505, 2.67, 14.797], [0.884, 6.126, 20.934], [2.253, 9.628, 22.406], [3.547, 4.372, 22.034], [7.504, 2.627, 22.416], [7.547, 4.37, 20.453], [4.488, 1.535, 15.768], [2.364, 4.185, 18.308], [10.405, 6.048, 16.984], [7.547, 0.88, 20.453], [1.008, 2.618, 18.74], [7.546, 7.874, 20.452], [4.694, 9.624, 22.457], [3.547, 0.873, 22.031], [8.838, 9.185, 17.807], [6.133, 6.123, 20.936], [3.44, 9.87, 18.036], [3.548, 7.873, 22.035], [7.504, 9.628, 22.406], [8.955, 6.224, 18.406], [2.297, 4.376, 20.447], [1.048, 9.695, 18.836], [8.798, 7.874, 22.036], [9.947, 2.623, 22.457], [10.268, 0.874, 20.642], [5.63, 5.745, 14.941], [1.544, 1.4, 16.346], [4.694, 2.622, 22.46], [6.585, 4.228, 16.712], [9.535, 0.779, 16.861], [2.157, 0.849, 18.3], [7.504, 6.126, 22.408], [3.314, 9.794, 15.015], [0.985, 7.816, 16.753], [2.296, 7.874, 20.451], [0.884, 9.625, 20.932], [8.799, 0.874, 22.036], [9.858, 9.218, 15.696], [5.139, 9.711, 16.592], [8.763, 0.042, 14.257], [7.822, 4.98, 14.772], [6.602, 1.043, 17.023], [9.122, 1.717, 12.311], [6.546, 7.759, 16.646], [4.102, 4.964, 13.506], [8.859, 2.58, 18.418], [2.941, 6.7, 14.309]]}, "notes_on_the_results": {"known_limit": "Where our DFT code holds a lanthanide's 4f shell in the core, it uses pslibrary's PAW files with an added f projector. That projector was set by agreement with VASP, so a repeat in VASP isn't wholly independent. "}, "run_times": ["melt and quench of 2 cells with the learned potential PET-MAD, 64 runs (154 atoms): 2,499 to 5,071 s each on 4 vCPUs (AMD EPYC, Intel Xeon).", "r²SCAN relaxation in our DFT code, 127 runs (154 atoms): 107 to 627 s each on 16 vCPUs (AMD EPYC, Intel Xeon).", "HSE06 single point in our DFT code, 4 runs (154 atoms): 523 to 857 s each on 16 vCPUs (AMD EPYC, Intel Xeon)."]}